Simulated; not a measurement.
{"formula": "Ni4SnSe8", "space_group": "F-43m", "property": "relaxed structure and formation energy", "method": {"name": "r²SCAN", "program": "dft", "known_error": "On magnetic metals in our tests, it missed measured formation enthalpies by 0.08 eV per atom and volumes by 2% on average. Its competing phases and elements may have used any of our builds. Put on one zero, their energies agreed within 0.13 meV per atom in nine of ten, but about one magnetic run in fifty ended in another state."}, "notes": ["A learned potential took the relaxation's first steps, and DFT finished it. No distortion of lower symmetry was looked for, except any that an order of spins or orbitals brings, so the crystal may be unstable against one.", "The values with spin–orbit coupling rest on a further run, with no atom moved and the spins started along c. All the others leave it out.", "The hull is built from a list of measured and predicted phases of these elements, in the same method. Most of those were relaxed by a learned potential and then loosely by DFT, which in a few left the potential's cell as it was.", "In our tests the cohesive energies of 22 transition metals missed by 0.4 eV per atom on average, and a compound carries its elements' errors in proportion.", "The states at the Fermi level are averaged over about 0.1 eV.", "A label such as Se1 counts that element's sites, in the structure's order.", "The formation energy is relative to ferromagnetic fcc Ni, grey Sn and trigonal Se.", "Our list of phases has no other structure of this formula, so none was compared.", "Without a U, r²SCAN can turn an insulating sulfide or selenide with moments into a metal, as r²SCAN did GaV₄S₈ in our tests, though most such metals had no gap in HSE06 either.", "r²SCAN can give a metal moments that are too large, or that the real one lacks, and can choose the wrong order."], "caution": "Some of these results are doubtful; see the notes after them.", "values": {"formation_energy_eV_per_atom": -0.283, "energy_above_hull_meV_per_atom": 88, "cohesive_energy_eV_per_atom": 3.52, "band_gap_eV": 0.0, "states_at_fermi_level_per_eV_per_atom": 0.48, "unenhanced_sommerfeld_coefficient_mJ_per_K2_per_mol_of_atoms": 1.13, "density_g_per_cm3": 5.88, "volume_Å3_per_atom": 21.4, "magnetic_order": "antiferromagnetic", "kind_of_order_is_decided_in_this_method": false, "net_moment_μB_per_formula_unit": 0.0, "formation_energy_with_spin_orbit_eV_per_atom": -0.283, "band_gap_with_spin_orbit_eV": 0.0, "states_at_fermi_level_with_spin_orbit_per_eV_per_atom": 0.48, "dimensions_of_bonding": 3, "is_polar": false, "nearest_neighbours_Å": {"Ni–Se": 2.39, "Sn–Se": 2.55}, "neighbours": {"Ni": "6 Se (3 at 2.39 and 3 at 2.51 Å) [NiSe₆ octahedron, angles 78 to 97°]", "Sn": "4 Se at 2.55 Å [SnSe₄ tetrahedron]", "Se1": "3 Ni at 2.51 Å and 1 Sn at 2.55 Å", "Se2": "3 Ni at 2.39 Å"}, "shortest_distances_of_other_pairs_Å": {"Ni–Ni": 3.45}, "lowest_mixture_of_other_formulas": [{"formula": "Ni3Se4", "space_group": "Fd-3m", "share_of_atoms": 0.538, "formation_energy_eV_per_atom": -0.368, "structure_is_from": "the Materials Project"}, {"formula": "NiSe2", "space_group": "Pa-3", "share_of_atoms": 0.231, "formation_energy_eV_per_atom": -0.325, "structure_is_from": "the Materials Project"}, {"formula": "SnSe2", "space_group": "P-3m1", "share_of_atoms": 0.231, "formation_energy_eV_per_atom": -0.426, "structure_is_from": "the Materials Project"}], "energy_above_that_mixture_meV_per_atom": 88}, "structure": {"cell": {"a": 10.362}, "sites": [["Ni", "16e", 0.3823, 0.3823, 0.3823], ["Sn", "4a", 0, 0, 0], ["Se", "16e", 0.1422, 0.1422, 0.1422], ["Se", "16e", 0.6124, 0.6124, 0.6124]], "relaxed_in": "r²SCAN", "before_relaxation": {"source": "a calculated one from the Alexandria database", "space_group": "F-43m", "cell": {"a": 10.442}, "sites": [["Ni", "16e", 0.3819, 0.3819, 0.3819], ["Sn", "4a", 0, 0, 0], ["Se", "16e", 0.1448, 0.1448, 0.1448], ["Se", "16e", 0.6108, 0.6108, 0.6108]]}}, "notes_on_the_results": {"notes": ["Through its 6 Se, Ni shares edges with 6 Ni, and corners with 3 Sn. Through its 4 Se, Sn shares corners with 12 Ni.", "The magnetic order is undecided, since the lowest states are too close to rank with confidence.", "In its magnetic order, a distortion strains the crystal by up to 1.6% and shifts atoms by up to 0.02 Å, which is averaged out in the structure that is given. Before that averaging, Ni has 6 Se at 2.38 to 2.55 Å."]}, "run_times": {"relaxation_and_ground_state": ["The learned potential PET-OMat, first guess at the structure, which DFT may not use (13 atoms): 6 s on 4 vCPUs (AMD EPYC).", "r²SCAN single point, 4 runs (13 atoms): from 18 s (6×6×6 k-mesh, light settings) to 79 s (7×7×7 k-mesh, spin-polarised) on 4 vCPUs (Intel Xeon), summing to 2.8 min.", "r²SCAN single point, 11 runs (spin-polarised): from 13 s (13 atoms, 6×6×6 k-mesh, light settings) to 66 s (26 atoms, 108 k-points, light settings) on 16 vCPUs (Intel Xeon), summing to 6.5 min.", "r²SCAN relaxation, 4 runs (spin-polarised): from 31 s (13 atoms, 5×5×5 k-mesh, 5 steps) to 87 s (26 atoms, 72 k-points, 5 steps) on 16 vCPUs (Intel Xeon), summing to 3.2 min.", "r²SCAN relaxation (13 atoms, 5×5×5 k-mesh, 5 steps): 26 s on 4 vCPUs (Intel Xeon).", "r²SCAN single point with band energies (26 atoms, 216 k-points, bands at 66 k-points, spin-polarised): 2.5 min on 16 vCPUs (Intel Xeon).", "r²SCAN single point with density of states (26 atoms, 32 k-points, 256-point k-mesh for the density of states, spin-polarised): 46 s on 16 vCPUs (Intel Xeon).", "r²SCAN+SOC single point with density of states (26 atoms, 32 k-points, 256-point k-mesh for the density of states): 2.9 min on 16 vCPUs (Intel Xeon).", "Together these used 4.5 vCPU-hours."]}}